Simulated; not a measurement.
{"formula": "CoTe2O5", "space_group": "Pnma", "property": "electric field gradients and quadrupole couplings", "method": {"name": "r²SCAN+U (U = 2.3 eV on Co)", "program": "dft", "known_error": "In our tests on 74 crystals, none a known magnet or with a U, 83 quadrupole couplings lay typically 10% from the measured ones, but small ones can be far off, and in four salts with nearly degenerate d orbitals Fe's Mössbauer splittings were mostly 1.6 to 3 times too large."}, "notes": ["The gradients are for atoms at rest. Vzz is the tensor's principal value of largest size. A coupling is the size of eQVzz/h, for the isotope's tabulated quadrupole moment Q (Stone, IAEA, INDC(NDS)-0833, 2021). A site's number counts its element's sites in the structure's order.", "Spin–orbit coupling is left out, which can move the gradients at and beside Te. In our tests it moved some heavy elements' by next to nothing, and Bi's in Bi₂Se₃ by over half.", "The gradients are those of the magnetic state, whose order, uneven filling of the orbitals or slight distortion can give a site a gradient or an asymmetry that the structure's symmetry forbids. Where it makes a site's atoms differ, the largest is given. An NQR line leaves out the hyperfine field of that order, which would split it.", "The remaining notes are on the crystal's structure and ground state.", "In our tests on oxides, the gap in r²SCAN with a U missed measured ones by 0.5 eV on average, and was about as often too wide as too narrow.", "r²SCAN+U can choose the wrong magnetic order, or give one to a crystal that really has none."], "caution": "The crystal's structure or ground state is in some doubt; see the notes after the results.", "structure": {"cell": {"a": 8.949, "b": 12.222, "c": 8.626}, "sites": [["Co", "8d", 0.012, 0.1206, 0.0172], ["Te", "4c", 0.1034, 0.25, 0.7024], ["Te", "4c", 0.3282, 0.25, 0.1833], ["Te", "8d", 0.1496, 0.5131, 0.3394], ["O", "4c", 0.1179, 0.25, 0.1605], ["O", "4c", 0.4723, 0.25, 0.6261], ["O", "8d", 0.0142, 0.6325, 0.3985], ["O", "8d", 0.1197, 0.5113, 0.1234], ["O", "8d", 0.16, 0.6308, 0.8224], ["O", "8d", 0.1865, 0.1081, 0.8513]], "relaxed_in": "r²SCAN+U (U = 2.3 eV on Co)", "starting_structure": "a calculated one from the Materials Project"}, "values": {"sites": {"Co": {"Vzz_1e21_V_per_m2": 8.94, "asymmetry": 0.37, "Vzz_axis": "at 65° to its shortest bond (to O)", "isotope": "59Co", "quadrupole_coupling_size_MHz": 90.8, "highest_NQR_line_MHz": 19.2}, "Te1": {"Vzz_1e21_V_per_m2": -54.9, "asymmetry": 0.04}, "Te2": {"Vzz_1e21_V_per_m2": -43.1, "asymmetry": 0.02}, "Te3": {"Vzz_1e21_V_per_m2": -46.9, "asymmetry": 0.47}, "O1": {"Vzz_1e21_V_per_m2": 10.1, "asymmetry": 0.31, "isotope": "17O", "quadrupole_coupling_size_MHz": 6.27, "highest_NQR_line_MHz": 1.85}, "O2": {"Vzz_1e21_V_per_m2": 11.9, "asymmetry": 0.18, "isotope": "17O", "quadrupole_coupling_size_MHz": 7.34, "highest_NQR_line_MHz": 2.19}, "O3": {"Vzz_1e21_V_per_m2": 12.3, "asymmetry": 0.44, "isotope": "17O", "quadrupole_coupling_size_MHz": 7.63, "highest_NQR_line_MHz": 2.21}, "O4": {"Vzz_1e21_V_per_m2": 11.3, "asymmetry": 0.13, "isotope": "17O", "quadrupole_coupling_size_MHz": 7.01, "highest_NQR_line_MHz": 2.09}, "O5": {"Vzz_1e21_V_per_m2": 9.8, "asymmetry": 0.67, "isotope": "17O", "quadrupole_coupling_size_MHz": 6.06, "highest_NQR_line_MHz": 1.69}, "O6": {"Vzz_1e21_V_per_m2": 11.8, "asymmetry": 0.57, "isotope": "17O", "quadrupole_coupling_size_MHz": 7.28, "highest_NQR_line_MHz": 2.07}}}, "ground_state": {"method": "r²SCAN+U", "program": "dft", "energy_above_hull_meV_per_atom": 14, "magnetic_order": "antiferromagnetic"}, "notes_on_the_results": {"notes": ["By Löwdin's projections, Co's d orbitals hold 7.22 electrons, and dxy + dx²−y² − (dxz + dyz)/2 − dz² is +0.31, with z along the axis of Vzz. These counts move charge from anions to cations, so they compare only between sites with like neighbours, and to about 0.03 electron. A positive imbalance makes Vzz more positive, but uneven p orbitals, which aren't counted, often outweigh it.", "The remaining notes are on the crystal's structure and ground state.", "The electrons with a U may settle in several states, and this is the lowest that a search found in this cell."]}, "run_times": {"this_property": ["r²SCAN+U single point with electric field gradients (64 atoms, 54 k-points, spin-polarised): 4.5 min on 16 vCPUs (AMD EPYC).", "r²SCAN+U single point (64 atoms, 54 k-points, spin-polarised): 4.8 min on 16 vCPUs (AMD EPYC).", "Together these used 2.5 vCPU-hours."]}}